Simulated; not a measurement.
{"formula": "VBr3", "space_group": "C2/c", "property": "effective masses", "method": {"name": "r²SCAN+U+rVV10 without spin–orbit coupling or phonons, as the bare bands' conductivity masses, averaged over each edge's carriers at 300 K", "program": "The DFT code and BoltzTraP2 26.3.1"}, "notes": ["A carrier's mass is the harmonic mean over directions.", "The distance to the next band is the least at one k-point, among the states within 0.1 eV of the edge.", "The moments are held in their order, which a real crystal may have lost at 300 K. Another order, even of nearly the same energy, can halve or double a heavy mass.", "Values are capped at 50 mₑ. A heavier mass is only rough, and the interpolation's noise can make it far too light.", "These masses can depend strongly on the U, and with the same U two codes differed by a quarter in one of our tests. Real carriers in such a crystal may hop as small polarons, which are left out.", "The remaining notes are on the crystal's structure and ground state.", "In our tests on five chlorides and bromides, the gap in r²SCAN with a U was up to 1.5 eV too narrow.", "r²SCAN+U+rVV10 can choose the wrong magnetic order, or give one to a crystal that really has none.", "With a U, an order of the d orbitals can distort a crystal far more than it really does."], "caution": "Some of these results are doubtful; see the notes after them.", "values": {"electron_mass_mₑ": 43, "electron_masses_by_direction_mₑ": {"along b": 22, "at 26° from [101]": "over 50", "at 6° from [10−1]": "over 50"}, "electron_density_of_states_mass_mₑ": 23, "effective_density_of_conduction_states_at_300_K_per_cm3": 2.8e+21, "distance_to_the_next_conduction_band_of_its_spin_eV": 0.0, "hole_mass_mₑ": 5.3, "hole_masses_by_direction_mₑ": {"normal to the ab plane": 2.5, "along a": 11, "along b": 12}, "hole_density_of_states_mass_mₑ": 7.5, "effective_density_of_valence_states_at_300_K_per_cm3": 5.1e+20, "distance_to_the_next_valence_band_of_its_spin_eV": 0.0}, "structure": {"cell": {"a": 11.264, "b": 6.489, "c": 6.193, "beta": 90.92}, "sites": [["V", "4a", 0, 0, 0], ["Br", "4e", 0, 0.31, 0.25], ["Br", "8f", 0.155, 0.1555, 0.7453]], "relaxed_in": "r²SCAN+U+rVV10 (U = 1 eV on V)", "starting_structure": "a calculated one from the Alexandria database"}, "ground_state": {"method": "r²SCAN+U+rVV10", "program": "dft", "energy_above_hull_meV_per_atom": 30, "magnetic_order": "antiferromagnetic"}, "notes_on_the_results": {"notes": ["Electrons: 21.7 mₑ along b, 67 at 26° from [101] and 110 at 6° from [10−1], with a harmonic mean of 42.9. Their density-of-states mass, with all bands and valleys, is 23.4 mₑ. Two bands of one spin meet at the edge, to within 5 meV.", "The gap of these bands, 1.42 eV, is well under HSE06's, 2.58, but HSE06 can overstate the gaps of such compounds, so either may be the nearer.", "The magnetic cell is twice as large as the crystal's primitive cell. That folds the bands, so the next band can be the same one, brought from another wavevector.", "The remaining notes are on the crystal's structure and ground state.", "The crystal's relaxation began in space group P6_3/mcm with 8 atoms in the primitive cell, and didn't keep that symmetry.", "The crystal lies 30 meV per atom above another structure of this formula, one built by analogy with a form of CrBr₃, in space group P-1."], "on_the_method": {"known_error": "We have no test on magnets or on bands as narrow as its electrons' and holes', whose masses depend strongly on the functional and the U, and whose real carriers often hop as small polarons."}}, "run_times": {"this_property": ["r²SCAN+U+rVV10 single point with band energies, 6 runs (16 atoms, 96 k-points, spin-polarised): from 14 s (bands at 61 k-points) to 2.2 min (bands at 320 k-points) on 16 vCPUs, summing to 7.9 min.", "BoltzTraP2, band interpolation and Boltzmann transport (16 atoms, 18 bands, 590 irreducible k-points): 7 s on 4 vCPUs (AMD EPYC).", "Together these used 2.1 vCPU-hours."]}}